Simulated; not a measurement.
{"formula": "NaIO2F2", "space_group": "Cmcm", "property": "band gap", "method": {"name": "HSE06, without phonons or spin–orbit coupling, but for the values that name the coupling", "program": "dft"}, "notes": ["HSE06's band edges were sought on its k-mesh, at points where the ground state's bands lie at or near their edges, and where its own levels pointed to a narrower gap. So a place that symmetry doesn't fix is usually taken from those bands, and is only rough.", "The change that spin–orbit coupling makes to the gap is from HSE06 made self-consistent with it.", "Coordinates of k are in the reciprocal axes of the conventional cell."], "values": {"band_gap_eV": 6.01, "gap_type": "indirect", "valence_top_at": "near k = (0.55, 0.41, 0.37)", "conduction_bottom_at": "near k = (0.52, 0.23, 0)", "least_direct_gap_eV": 6.15, "least_direct_gap_at": "near k = (0.5, 0.5, 0.25)", "band_gap_with_spin_orbit_eV": 5.94, "least_direct_gap_with_spin_orbit_eV": 6.06}, "structure": {"cell": {"a": 6.965, "b": 7.29, "c": 7.343}, "sites": [["Na", "4a", 0, 0, 0], ["I", "4c", 0, 0.464, 0.25], ["O", "8f", 0, 0.3112, 0.0606], ["F", "8g", 0.2073, 0.9642, 0.25]], "relaxed_in": "r²SCAN", "starting_structure": "a measured one from the Crystallography Open Database"}, "ground_state": {"method": "r²SCAN", "program": "dft", "energy_above_hull_meV_per_atom": 0, "band_gap_eV": 4.98, "band_gap_with_spin_orbit_eV": 4.9, "magnetic_order": "none"}, "notes_on_the_results": {"on_the_method": {"known_error": "In our tests on 19 crystals other than halides to which it gave over 6 eV, HSE06 missed the measured gap, mostly an edge of absorption, by 0.65 eV on average, and was usually too narrow."}}, "run_times": {"this_property": ["HSE06 single point with band energies (12 atoms, 32 k-points, bands at 3 k-points): 20 s on 16 vCPUs (AMD EPYC).", "HSE06+SOC single point with band energies (12 atoms, 32 k-points, bands at 3 k-points): 96 s on 16 vCPUs (AMD EPYC).", "Together these used 31 vCPU-minutes."]}}